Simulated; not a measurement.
{"step": "Al(C2H5)I* → Al(C2H5)* + I*", "face": "θ-CuAl₂(001)", "about": "Part of a network of reactions for the thermal atomic layer deposition of CuAl2 on itself. The slab was cut from the crystal at rev-vdW-DF2's lattice (a = 6.044, c = 4.870 Å), and is 7.1 Å thick, with its lowest 55% of atoms held and Al outermost. In rev-vdW-DF2 it had the lowest surface energy of 29 endings of 9 low-index faces that aren't polar, each in its smallest cell, at chemical potentials midway between those of the film's equilibria with its two neighbouring solids. In rev-vdW-DF2's tests of this slab with Cl, CO and an adatom, a finer k-mesh than the energies' moved an energy of adsorption by up to 0.07 eV (5.8%), a wider cell (where the site was the same) by 0.02 eV (1.8%), and more held layers by 0.10 eV (8.0%), where the percentages are of those energies' mean size. The film is taken to be this form of the crystal, though it may grow in another, or be amorphous.", "method": "Plane-wave PAW DFT in our DFT code. rev-vdW-DF2 made the structures and vibrations, from starts that learned potentials proposed, and r²SCAN+rVV10, optB88-vdW and RPBE are single points on those structures. optB88-vdW is close kin to rev-vdW-DF2, so their agreement shows little, and RPBE has no dispersion, so it binds large fragments too weakly. A star marks what is adsorbed. Each fragment is alone in its cell on a clean face, where a film that grows is crowded and rough. Energies are electronic, with no zero-point energy unless they say so. The slab is Al64Cu24, with its lowest 48 atoms held, in a cell of 1.46 nm² by 27.5 Å, with a dipole correction. Its k-mesh is 3×3 for structures and 3×3 for energies, which are extrapolated from a Gaussian smearing of 0.2 eV. Each energy had a search for lower electronic states. rev-vdW-DF2's also tested for a magnet, and the other methods have spin only where it found one. Wavenumbers are with the slab held still, so by the reduced mass the stretch of a bond to one of its atoms is too low, by up to about half where that atom is much the lighter. Reactants and products are each at their lowest found, and apart, from runs that aren't among those timed here. Atoms count as bonded within 1.22 times the sum of their covalent radii plus 0.1 Å, and hollows of different stacking aren't told apart.", "search": "The learned potential PET-MAD began 18 scans and 40 guesses with the bonds half made, and refined the lowest, which it also tried at 24 other places. Another learned potential climbed from 32 copies of the lowest tops. DFT tried 4 of the lowest paths, and a lower one may exist. Moves between sites and conformers are taken to be faster than the step. One calculator jumped between all these structures, which is the likely cause of any warning on its trajectory's energy.", "known_errors": ["Against 15 barriers of small molecules on Ru, Rh, Ir and NiAl, derived from measurements (three are those of functionals that match molecular beams, one of them RPBE), the mean absolute error was 0.41 eV (46% of the mean size) in rev-vdW-DF2, 0.50 (55%) in r²SCAN+rVV10, 0.35 (39%) in optB88-vdW and 0.16 (18%) in RPBE. On average rev-vdW-DF2 put the 7 from the gas 0.56 eV (77%) too low, the 5 splittings on the surface 0.29 eV (31%) too low and the 3 recombinations 0.28 eV (22%) too high. In rev-vdW-DF2, 29 differences between them of over 0.2 eV (0.87 on average) were 58% off, and 86% had the right sign. So rev-vdW-DF2 missed our pass mark (0.2 eV and 25%, with differences under 50% off and 85% right in sign). RPBE met it. Trends between faces are barely tested. No measured case had a halogen, a precursor or a large ligand, or was on Mo or a silicide.", "In all 26 whole reactions that were checked against tabulated enthalpies (of metal halides, carbonyls and RuO₄), all four methods put the way from the gaseous precursor to the film too far uphill, by a mean 1.6 to 1.9 eV a molecule (47% to 57% of the mean size). Their spread doesn't show this error, and how it's shared among the steps is unknown.", "A random 162 steps were searched again on PET-MAD alone, about three times as hard and from another seed. In rev-vdW-DF2 its top was over 0.1 eV lower (about 14% of a typical barrier) in 24, and that much higher in 11. Only 10 of the lower ones were converged saddles that lead to the products, and those were at most 0.5 eV lower.", "As a test of the program alone, VASP made r²SCAN+rVV10 single points on the same structures for 1099 steps of smaller fragments without spin. Its barriers differed from our DFT code's by a mean 0.004 eV (0.6% of their mean size), and by at most 0.03."], "outcome": "The top is a saddle that was converged on DFT's forces, with a negative curvature along its mode. DFT relaxations from its two sides gave the structures before and after it. Those could stop at 0.05 eV/Å, so either may be a shelf and no true minimum.", "top_above_the_reactants_eV": {"rev-vdW-DF2": 0.28, "r²SCAN+rVV10": 0.43, "optB88-vdW": 0.3, "RPBE": 0.23, "range": "0.20 eV, 65% of their mean size (0.15 eV without RPBE)"}, "reaction_energy_eV": {"rev-vdW-DF2": 0.16, "r²SCAN+rVV10": -0.01, "optB88-vdW": 0.3, "RPBE": 0.18, "range": "0.31 eV, 191% of their mean size (0.31 eV without RPBE)", "signs": "too near zero to tell"}, "rates": {"about": "By transition-state theory, at kT/h over the highest in free energy of the top and the two sides, with no tunnelling, diffusion or count of equivalent paths. Where two fragments meet, a constant is per site, and is to be multiplied by both coverages. The adsorbate's atoms vibrate harmonically on a rigid slab, with imaginary modes and those under 50 cm⁻¹ raised to that, which understates the entropy of what is loosely bound.", "°C": [200, 300, 400], "forward": {"rev-vdW-DF2_zero_point_change_to_the_top_eV": -0.01, "rev-vdW-DF2_prefactor_over_the_top_at_300_°C_per_s": "4.0e+12", "log10_rate_constant_per_s": {"rev-vdW-DF2": [9.7, 10.2, 10.6], "r²SCAN+rVV10": [8.2, 8.9, 9.5], "optB88-vdW": [9.5, 10.1, 10.5], "RPBE": [10.3, 10.7, 11.0], "range": [2.1, 1.8, 1.5], "range_without_RPBE": [1.5, 1.3, 1.1]}}, "backward": {"rev-vdW-DF2_zero_point_change_to_the_top_eV": 0.0, "rev-vdW-DF2_prefactor_over_the_top_at_300_°C_per_s": "1.4e+12", "log10_rate_constant_per_s": {"rev-vdW-DF2": [10.8, 11.0, 11.2], "r²SCAN+rVV10": [7.5, 8.3, 8.9], "optB88-vdW": [12.2, 12.2, 12.2], "RPBE": [11.7, 11.8, 11.8], "range": [4.7, 3.9, 3.3], "range_without_RPBE": [4.7, 3.9, 3.3]}}}, "in_rev-vdW-DF2": {"apart": {"Al(C2H5)I*": "Al to 2 Al; I to 1 Al", "Al(C2H5)*": "Al to 4 Al and 1 Cu", "I*": "I to 2 Al"}, "along_the_path": {"before": {"eV_against_the_top_on_the_structures_mesh": -0.08, "parting_Al1–I9_Å": 2.85, "bonded": "Al to 2 Al; I to 1 Al"}, "top": {"eV_against_the_top_on_the_structures_mesh": 0.0, "parting_Al1–I9_Å": 3.74, "bonded": "Al to 3 Al; I to 1 Al"}, "after": {"eV_against_the_top_on_the_structures_mesh": 0.0, "parting_Al1–I9_Å": 4.31, "bonded": "Al to 3 Al; I to 1 Al"}}, "at_the_top": {"bonds_to_the_slab_Å": {"Al1–Al(s)": [2.59, 2.62, 2.78], "I9–Al(s)": [2.66]}, "own_bonds_Å": {"Al1–C2": 1.98, "C2–H3": 1.1, "C2–H4": 1.1, "C2–C5": 1.54, "C5–H6": 1.1, "C5–H7": 1.1, "C5–H8": 1.1}, "bader_charge_e": -0.43, "bader_charges_e": {"Al1": 0.96, "C2": -0.66, "H3": -0.0, "H4": -0.01, "C5": 0.03, "H6": -0.01, "H7": -0.03, "H8": -0.01, "I9": -0.7}, "work_function_eV": {"clean": 4.06, "with_it": 4.39}, "largest_move_of_a_slab_atom_Å": 0.39, "wavenumbers_cm-1": "8 23 30 46 74 86 111 133 190 222 270 581 586 895 926 977 1152 1208 1360 1390 1439 1450 2914 2921 2959 2972 2985", "structure_Å": "Al1 0.00 0.00 2.12; C2 0.61 0.44 3.96; H3 -0.24 0.28 4.64; H4 1.38 -0.29 4.25; C5 1.14 1.88 4.08; H6 0.36 2.62 3.81; H7 2.00 2.05 3.41; H8 1.47 2.11 5.10; I9 -3.28 1.65 2.88; Al(s) 1.83 -0.45 0.08; Al(s) -1.12 -1.52 0.35; Al(s) -0.21 1.65 0.10; Al(s) -3.17 2.40 0.33"}}, "doubts": ["Some of these results are doubtful; see the notes after them."], "notes_on_the_results": {"doubts": ["On a rigid slab the saddle has no imaginary mode, so its lowest one is left out of the rates."]}, "run_times": ["a search for a fragment's poses with the learned potential PET-MAD (97 atoms): 443 s on 16 vCPUs (Intel Xeon).", "a search for a step's saddles with the learned potential PET-MAD (97 atoms): 988 s on 16 vCPUs (AMD EPYC).", "rev-vdW-DF2 search for a saddle and its ends in our DFT code, with the learned potential PET-MAD choosing the steps, 2 runs (97 atoms): 617 to 2,018 s each on 16 vCPUs (AMD EPYC).", "rev-vdW-DF2 relaxation of a slab in our DFT code (88 atoms): 45 s on 16 vCPUs (AMD EPYC).", "rev-vdW-DF2 single point on a slab in our DFT code, with a search for lower electronic states, 3 runs (88 to 97 atoms): 40 to 265 s each on 16 vCPUs (AMD EPYC).", "r²SCAN+rVV10 single point on a slab in our DFT code, with a search for lower electronic states, 2 runs (88 to 97 atoms): 124 to 144 s each on 16 vCPUs (AMD EPYC).", "optB88-vdW single point on a slab in our DFT code, with a search for lower electronic states, 2 runs (88 to 97 atoms): 56 to 117 s each on 16 vCPUs (AMD EPYC).", "RPBE single point on a slab in our DFT code, with a search for lower electronic states, 2 runs (88 to 97 atoms): 32 to 38 s each on 16 vCPUs (AMD EPYC).", "searches for saddles and their ends with a learned potential, and not DFT (97 atoms): 29 s on one shared H100.", "rev-vdW-DF2 force constants of an adsorbate by finite differences in our DFT code, 2 runs (97 atoms): 611 to 816 s each on 16 vCPUs (AMD EPYC)."]}